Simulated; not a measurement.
{"formula": "RbBe2PuCl8", "space_group": "R-3", "property": "relaxed structure and formation energy", "method": {"name": "r²SCAN+U (U = 1 eV on Pu)", "program": "dft", "known_error": "On 18 oxides and halides of Np and Pu in our tests, each left out of the fit of its elements' energies, it missed measured formation enthalpies by 0.04 eV per atom on average, but, partly against estimated enthalpies, it put some halides 0.05 to 0.27 too low."}, "notes": ["A learned potential took the relaxation's first steps, and DFT finished it. No distortion of lower symmetry was looked for, except any that an order of spins or orbitals brings, so the crystal may be unstable against one.", "The values with spin–orbit coupling rest on a further run, with no atom moved and the spins started along c. All the others leave it out.", "The hull is built from a list of measured and predicted phases of these elements, in the same method. Most of those were relaxed by a learned potential and then loosely by DFT, which in a few left the potential's cell as it was.", "The energies of the metals with a U, and of O₂, F₂ and Cl₂, each have a shift that is fitted to measured formation enthalpies.", "The density takes Pu's mass number as 244.", "A label such as Cl1 counts that element's sites, in the structure's order.", "The formation energy is relative to bcc Rb, hcp Be, Pu's fitted energy and Cl₂'s fitted energy.", "Our list of phases has no other structure of this formula, so none was compared.", "The moments on plutonium are the spins alone, without the orbital moment, which opposes the spin and is usually as large or larger. The real moments on plutonium, and their order, may be quite different, or they may vanish. With five 5f electrons plutonium's real moment is about 1 μB at most, and with six it is zero, so a larger spin here doesn't mean a larger real moment.", "Plutonium has no stable isotope, so this crystal is radioactive.", "The formation energy isn't corrected for spin–orbit coupling.", "In our tests on NpO₂ and PuO₂, the gap in r²SCAN+U was 0.9 to 1.4 eV too narrow (against the measured gaps in McCleskey et al., J. Appl. Phys. 113, 013515, 2013).", "With spin–orbit coupling a gap in r²SCAN+U is usually too narrow, so it needn't be nearer the real one than the gap without.", "r²SCAN+U can choose the wrong magnetic order, or give one to a crystal that really has none."], "caution": "Some of these results are doubtful; see the notes after them.", "structure": {"cell": {"a": 6.22, "c": 27.973}, "sites": [["Rb", "3a", 0, 0, 0], ["Be", "6c", 0, 0, 0.2525], ["Pu", "3b", 0, 0, 0.5], ["Cl", "6c", 0, 0, 0.3215], ["Cl", "18f", 0.0117, 0.3162, 0.7744]], "relaxed_in": "r²SCAN+U (U = 1 eV on Pu)", "before_relaxation": {"source": "a calculated one from the Alexandria database", "space_group": "R-3", "cell": {"a": 6.237, "c": 30.247}, "sites": [["Rb", "3a", 0, 0, 0], ["Be", "6c", 0, 0, 0.2467], ["Pu", "3b", 0, 0, 0.5], ["Cl", "6c", 0, 0, 0.3111], ["Cl", "18f", 0.0032, 0.3122, 0.7776]]}}, "values": {"formation_energy_eV_per_atom": -1.999, "energy_above_hull_meV_per_atom": 38, "band_gap_eV": 1.93, "gap_is_direct": true, "least_direct_gap_eV": 1.93, "density_g_per_cm3": 3.35, "volume_Å3_per_atom": 26.03, "magnetic_order": "ferromagnetic", "kind_of_order_is_decided_in_this_method": false, "net_moment_μB_per_formula_unit": 5.0, "band_gap_with_spin_orbit_eV": 1.82, "dimensions_of_bonding": 3, "is_polar": false, "nearest_neighbours_Å": {"Be–Cl": 1.93, "Pu–Cl": 2.75, "Rb–Cl": 3.61}, "neighbours": {"Rb": "12 Cl (6 at 3.61 and 6 at 3.67 Å) [RbCl₁₂ cuboctahedron]", "Be": "4 Cl (1 at 1.93 and 3 at 2.07 Å) [BeCl₄ tetrahedron]", "Pu": "6 Cl at 2.75 Å [PuCl₆ octahedron]", "Cl1": "1 Be at 1.93 Å and 3 Rb at 3.61 Å", "Cl2": "1 Be at 2.07 Å, 1 Pu at 2.75 Å and 1 Rb at 3.67 Å"}, "lowest_mixture_of_other_formulas": [{"formula": "RbBeCl3", "space_group": "C2/m", "share_of_atoms": 0.417, "formation_energy_eV_per_atom": -1.94, "structure_is_from": "OQMD"}, {"formula": "PuCl3", "space_group": "P6_3/m", "share_of_atoms": 0.333, "formation_energy_eV_per_atom": -2.461, "structure_is_from": "the Materials Project"}, {"formula": "BeCl2", "space_group": "I4_1/acd", "share_of_atoms": 0.25, "formation_energy_eV_per_atom": -1.635, "structure_is_from": "the Materials Project"}], "energy_above_that_mixture_meV_per_atom": 38}, "notes_on_the_results": {"notes": ["The lowest orders that were compared lie within 1 meV per magnetic atom of each other, so in this method the crystal would order only below about 10 K, if at all, unless other pairs of spins couple more strongly.", "Through its 4 Cl, Be shares corners with 3 Pu. Through its 6 Cl, Pu shares corners with 6 Be. That count leaves out Rb.", "The magnetic order is undecided, since the lowest states are too close to rank with confidence.", "An order of the f orbitals strains the crystal by up to 0.3% and shifts atoms by up to 0.01 Å, which is averaged out in the structure that is given. Before that averaging, Pu has 6 Cl (4 at 2.74 and 2 at 2.77 Å).", "Occupations of the f shells' natural orbitals, out of 1 for each spin, with U = 1 eV on Pu: Pu, majority 1.00, 0.99 × 4, 0.07, 0.06 and minority 0.04 × 2, 0.03, 0.01 × 3, 0.00. These 5f orbitals are found without spin–orbit coupling, which would mix them, so the real states are combinations of them.", "The electrons with a U may settle in several states, and this is the lowest that a search found in this cell. The orbitals with a U have less symmetry than the starting structure, and the atoms were free to follow.", "The band gap is direct, at the zone-boundary point k = (0, 0.5, 1). Both edges of the gap belong to the majority spin. Here k is in the reciprocal axes of the conventional cell."]}, "run_times": {"relaxation_and_ground_state": ["The learned potential PET-OMat, first guess at the structure, which DFT may not use (12 atoms): 6 s on 4 vCPUs (AMD EPYC).", "r²SCAN+U single point, 8 runs (12 atoms, spin-polarised): from 21 s (18 k-points, light settings) to 6.0 min (32 k-points) on 4 vCPUs (Intel Xeon), summing to 13 min.", "r²SCAN+U single point, 12 runs (spin-polarised): from 25 s (24 atoms, 16 k-points, light settings) to 2.0 min (24 atoms, 72 k-points) on 16 vCPUs (Intel Xeon), summing to 8.8 min.", "r²SCAN+U search for the lowest filling of the orbitals, 3 runs (12 atoms, spin-polarised, light settings): from 28 s to 3.8 min (both of those: 12 k-points) on 4 vCPUs (Intel Xeon), summing to 6.6 min.", "r²SCAN+U relaxation, 7 runs (spin-polarised): from 1.8 min (12 atoms, 32 k-points, 6 steps) to 6.2 min (24 atoms, 16 k-points, 9 steps) on 16 vCPUs (Intel Xeon), summing to 23 min.", "r²SCAN+U single point with band energies, 3 runs (12 atoms, spin-polarised): from 19 s (24 k-points, bands at 18 k-points) to 90 s (144 k-points, bands at 147 k-points) on 16 vCPUs (Intel Xeon), summing to 2.7 min.", "r²SCAN+U+SOC single point with band energies, 2 runs (12 atoms, 24 k-points): 1.8 min (bands at 18 k-points) and 7.3 min (with a search for the band edges over many further k-points) on 16 vCPUs (Intel Xeon).", "Together these used 13 vCPU-hours."]}}